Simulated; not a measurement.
{"formula": "NbW3", "space_group": "Fm-3m", "property": "plasma frequency and Fermi velocity", "method": {"name": "r²SCAN", "program": "The DFT code and BoltzTraP2 26.3.1", "known_error": "In our tests on 28 metals, its plasma frequencies missed the measured ones by 13% in the median and were mostly too high, most of all in the magnets Fe and FeSn, at 1.7 and 2.6 times the measured."}, "notes": ["BoltzTraP2 interpolated the bands from 256 irreducible k-points. The sums over the Fermi surface are at 300 K, without spin–orbit coupling. The plasma frequency is Drude's, unscreened. All electrons are taken to have one mean free path λ, which isn't calculated. Correlations that make electrons heavier are left out."], "structure": {"cell": {"a": 6.39}, "sites": [["Nb", "4a", 0, 0, 0], ["W", "4b", 0.5, 0.5, 0.5], ["W", "8c", 0.25, 0.25, 0.25]], "relaxed_in": "r²SCAN", "starting_structure": "a calculated one from the Open Quantum Materials Database"}, "values": {"plasma_frequency_eV": 7.03, "rms_fermi_velocity_1e5_m_per_s": 8.61, "resistivity_times_mean_free_path_1e-16_ohm_m2": 9.33}, "ground_state": {"method": "r²SCAN", "program": "dft", "energy_above_hull_meV_per_atom": 0, "magnetic_order": "none"}, "notes_on_the_results": {"notes": ["On their own k-mesh, these sums have 0.42 states per eV and atom at the Fermi level."]}, "run_times": {"this_property": ["r²SCAN single point with band energies, 5 runs (4 atoms, 9×9×9 k-mesh): from 6 s (bands at 47 k-points) to 13 s (bands at 320 k-points) on 4 vCPUs, summing to 47 s.", "BoltzTraP2, band interpolation and Boltzmann transport, 3 runs (4 atoms, 5 bands): from 10 s (47 irreducible k-points) to 10 s (256 irreducible k-points) on 4 vCPUs (AMD EPYC), summing to 30 s.", "Together these used 5.1 vCPU-minutes."]}}